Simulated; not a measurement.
{"formula": "V3As2", "space_group": "P4/m", "property": "surface energy and work function", "of": {"face": "(1 1 0)", "terminations": ["half a plane of V, with 2 As at 1.10 Å beneath it as cut", "half a plane of V, with 2 As at 1.10 Å beneath it as cut"]}, "method": {"name": "r²SCAN on a slab", "program": "dft", "known_error": "In our r²SCAN tests on four faces of Fe and Ni, work functions were 0.25 to 1.0 eV too low, and Fe's mean surface energy matched measurement; other magnets' are untested."}, "notes": ["The slab was started in the crystal's magnetic order, and no other was tried at the face.", "The surface stress is rough: in our test on one face of a metal, it went from 0.8 to 1.9 N/m with the mesh and the thickness.", "The moments are sizes, for each element's outermost atoms, however deep those lie. Each is within a sphere whose radius is about 0.4 of its atom's shortest bond, so a change in that bond at the face changes the value by that alone.", "The cut leaves half of one plane on each side, and a face that ends in a whole plane can have very different values.", "The cut breaks 22.4 V–As (2.44 to 2.69 Å) and 13.4 V–V (3.23 Å) bonds per nm², for the two new faces together.", "The slab's two sides end in the same planes, but their atoms may lie differently, so its energy and stress are their means, and any pair of numbers has one for each.", "The slab is bare and stoichiometric. A learned potential (PET-OMat) chose its cut and starting positions, from which r²SCAN relaxed it, with its middle held. A reconstruction may have been missed, and no other thickness was tried.", "The remaining notes are on the crystal's structure and ground state.", "r²SCAN can give a metal moments that are too large, or that the real one lacks, and can choose the wrong order.", "r²SCAN's large moments on V made several metals' volumes over 5% too large in our tests."], "structure": {"cell": {"a": 9.531, "c": 3.319}, "sites": [["V", "1a", 0, 0, 0], ["V", "1d", 0.5, 0.5, 0.5], ["V", "2e", 0, 0.5, 0], ["V", "4j", 0.3146, 0.3736, 0], ["V", "4k", 0.1022, 0.7893, 0.5], ["As", "4j", 0.0875, 0.2546, 0], ["As", "4k", 0.217, 0.548, 0.5]], "relaxed_in": "r²SCAN", "starting_structure": "a measured one from the Crystallography Open Database", "slab": {"atoms": 80, "thickness_A": 13.5, "surface_cell": {"a": 3.32, "b": 26.96, "gamma": 90.0}}}, "values": {"mean_surface_energy_J_per_m2": 1.4, "work_function_eV": [3.85, 3.88], "mean_tensile_surface_stress_averaged_over_directions_N_per_m": -0.7, "outer_atoms_move_out_from_slab_middle_A": [{"V": {"least": -0.78, "greatest": -0.2}}, {"V": {"least": -0.76, "greatest": -0.15}}], "moment_within_spheres_of_topmost_atoms_μB": [{"V": {"least": 1.98, "greatest": 2.35}}, {"V": {"least": 1.94, "greatest": 2.35}}], "their_moment_within_spheres_in_the_crystal_μB": [{"V": 1.81}, {"V": 1.81}]}, "ground_state": {"method": "r²SCAN", "program": "dft", "energy_above_hull_meV_per_atom": 1, "magnetic_order": "ferrimagnetic"}, "notes_on_the_results": {"notes": ["Another cut of this face gives 1.41 J/m², as the mean of its two sides.", "Another cut of this face gives 1.43 J/m²."]}, "run_times": {"this_property": ["The learned potential PET-OMat, first guess at the structure, which DFT may not use (20 atoms): 10 s on 4 vCPUs (AMD EPYC).", "The learned potential PET-OMat, screening and relaxations of candidate slabs, 3 runs (at most 96 atoms): from 45 s (1 face) to 5.0 min (11 faces) on 16 vCPUs, summing to 8.1 min.", "r²SCAN relaxation in a fixed cell, 5 runs (spin-polarised, cell with vacuum, 6 steps): from 3.9 min (40 atoms, 33 k-points) to 13 min (80 atoms, 22 k-points) on 16 vCPUs (AMD EPYC), summing to 32 min.", "r²SCAN single point, 10 runs (spin-polarised): from 65 s (20 atoms, 850 k-points) to 9.8 min (80 atoms, 51 k-points, cell with vacuum) on 16 vCPUs (AMD EPYC), summing to 36 min.", "Together these used 20 vCPU-hours.", "These runs were for 5 cuts of its faces together."]}}